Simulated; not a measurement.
{"formula": "KLa(CO3)2", "space_group": "C2/c", "property": "refractive index and optical absorption", "method": {"name": "r²SCAN by independent particles, moved to HSE06's gap, without excitons, local fields, phonons or spin–orbit coupling", "program": "dft", "known_error": "In our tests on 54 crystals with direct gaps over 1.2 eV, it missed the refractive index measured below the gap by 3% on average, while Abbe numbers were about a quarter too high, and absorption near the edge was often only half the measured."}, "notes": ["Local fields, which are strong in a molecule or a molecular ion, would lower the index most along its bonds, and can halve the birefringence, though they hardly changed a carbonate's. r²SCAN misplaces the f levels of La, so the transitions from or to them are unreliable.", "The onsets share the error of HSE06's gap. In our tests on 19 crystals other than halides to which it gave over 6 eV, HSE06 missed the measured gap, mostly an edge of absorption, by 0.65 eV on average, and was usually too narrow.", "Coordinates of k are in the reciprocal axes of the conventional cell.", "The remaining notes are on the crystal's structure and ground state.", "The gap in r²SCAN is typically 20 to 30% too narrow, by our tests."], "values": {"refractive_index_at_long_wavelengths": 1.64, "electronic_permittivity": 2.68, "refractive_index_at_589_nm": 1.65, "refractive_index_at_589_nm_by_polarisation": {"at 25° from c": 1.56, "at 47° from a": 1.69, "along b": 1.7}, "birefringence_at_long_wavelengths": 0.126, "birefringence_at_589_nm": 0.133, "abbe_number": 55, "onset_of_direct_absorption_at_1_per_μm_eV": 6.48, "onset_above_band_gap_eV": 0.27, "onset_of_direct_absorption_at_10_per_μm_eV": 6.8, "direct_absorption_at_589_nm_per_μm": 0, "efficiency_of_an_ideal_solar_cell_0.5_μm_thick_by_direct_absorption_percent": 0.0}, "structure": {"cell": {"a": 8.75, "b": 9.943, "c": 7.127, "beta": 111.96}, "sites": [["K", "4e", 0, 0.1315, 0.25], ["La", "4e", 0, 0.6058, 0.25], ["C", "8f", 0.2381, 0.3847, 0.2739], ["O", "8f", 0.0963, 0.3862, 0.1226], ["O", "8f", 0.1697, 0.2185, 0.6933], ["O", "8f", 0.2228, 0.0121, 0.6105]], "relaxed_in": "r²SCAN", "starting_structure": "a calculated one from the Alexandria database"}, "ground_state": {"method": "r²SCAN", "program": "dft", "energy_above_hull_meV_per_atom": 0, "magnetic_order": "none"}, "notes_on_the_results": {"notes": ["Every transition is moved up by 1.28 eV, which makes the least direct gap 6.21 eV, as in HSE06. That is also its band gap.", "The transition across r²SCAN's least direct gap, at the zone-boundary point k = (0, 1, 0), is forbidden or nearly so: its Kane energy 2|p|²/m is under 0.01 eV. The first transition at that point whose mean Kane energy is 1 eV or more lies 0.99 eV higher.", "Some polarisation reaches 1 per μm at 6.46 eV, and at 6.56 eV all of them do, a spread of 0.10 eV. The first polarisation lies at 49° from c and the last at 9° from a, 72° apart.", "Up to 13 eV, the mean ε₂, smoothed by 0.1 eV, has peaks of 2.8 at 8.5 eV, 3.9 at 9.3 eV and 2.0 at 12.6 eV."]}, "run_times": {"this_property": ["HSE06 single point with band energies (20 atoms, 3×3×3 k-mesh, bands at 5 k-points): 14 s on 16 vCPUs (AMD EPYC).", "r²SCAN single point with independent-particle optics (20 atoms, 84 k-points, 150 bands, k·p interpolation between the k-points): 88 s on 4 vCPUs (Intel Xeon).", "r²SCAN single point with independent-particle optics (20 atoms, 84 k-points, 1 k-point for the optics, 63 empty bands): 47 s on 4 vCPUs (Intel Xeon).", "Together these used 13 vCPU-minutes."]}}